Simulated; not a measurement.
{"formula": "CaFe2AsN", "space_group": "Cmcm", "property": "magnetocrystalline anisotropy and orbital moments", "method": {"name": "r²SCAN with spin–orbit coupling, by second variation with a local stand-in for r²SCAN's exchange–correlation kernel in the spins' response", "program": "dft", "known_error": "On 20 ferromagnetic metals in our tests, given their measured structures and orders, it had the measured easy direction for 15 and the anisotropy constant within a factor of two for 10, but another order can reverse its sign."}, "notes": ["In the calculated order, spins are parallel out to 2.74 Å, and opposed in all of the Fe–Fe pairs at 2.90 Å and in 1/3 at 3.63 Å. The real crystal's pattern can be another.", "Orbital moments are means over a site's atoms, within atomic spheres, in second variation, and positive where parallel to the atom's spin.", "None of the insulators with first-row d³ or high-spin d⁵ ions that we set against measurement had a measured anisotropy over 0.3 meV per magnetic atom. Where the calculated one was larger, PBE and r²SCAN have differed by as much as a factor of two or three.", "The finest k-mesh has 384 points, with 160 empty bands and a smearing of 0.05 eV.", "The anisotropy is for 0 K, and includes the dipolar energy. We haven't tested the orbital moments against measurements.", "The remaining notes are on the crystal's structure and ground state.", "r²SCAN can give a metal moments that are too large, or that the real one lacks, and can choose the wrong order."], "caution": "The crystal's structure or ground state is in some doubt; see the notes after the results.", "structure": {"cell": {"a": 3.627, "b": 10.995, "c": 7.214}, "sites": [["Ca", "4c", 0, 0.4635, 0.25], ["Fe", "8f", 0, 0.1623, 0.049], ["As", "4c", 0, 0.7349, 0.25], ["N", "4a", 0, 0, 0]], "relaxed_in": "r²SCAN", "starting_structure": "a calculated one from the Alexandria database"}, "values": {"anisotropy_constant_MJ_per_m3": 2.15, "anisotropy_energy_meV_per_magnetic_atom": 0.48, "easy_axis": "b", "hard_axis": "c", "direction_is_clear_of_the_k_point_error": true, "orbital_moments_μB": {"spins along b": {"Fe": 0.063}, "spins along a": {"Fe": 0.032}}}, "ground_state": {"method": "r²SCAN", "program": "dft", "energy_above_hull_meV_per_atom": 0, "magnetic_order": "antiferromagnetic"}, "notes_on_the_results": {"notes": ["Spin–orbit coupling is added to the collinear state by second variation. In r²SCAN the spin moments within atomic spheres are Fe ±2.48 μB. Without spin–orbit coupling, and on a rough k-mesh, the gap is about 0.2 eV, though the ground state's bands touch or overlap between its points.", "The easiest direction is b. Spins along a cost 0.48 meV per magnetic atom more, and along c, the hardest, 0.56. The barrier between the first two is K = 2.15 MJ/m³, to within about 0.03 from the k-points and their smearing.", "In meV per magnetic atom, the energy along a less that along b is made of +0.51 from spin–orbit coupling in second variation and −0.03 from the dipolar fields of every atom's moment, an anion's too (without a sample's shape). Half the change in each element's spin–orbit energy is Ca +0.00, Fe +0.46, As +0.05, N −0.01. That splits what two elements cause together equally between them, and would add up to the first part if second order were exact.", "The remaining notes are on the crystal's structure and ground state.", "The ground state's bands, in r²SCAN, touch or overlap only slightly, and that functional can close a real gap."]}, "run_times": {"this_property": ["r²SCAN single point with force-theorem magnetic anisotropy, 2 runs (20 atoms, 48 k-points, spin-polarised): 41 s and 2.2 min (384-point k-mesh for the non-self-consistent bands) on 16 vCPUs (AMD EPYC).", "pymatgen, Ewald sums of magnetic dipoles: 1 s on 4 vCPUs (AMD EPYC).", "Together these used 47 vCPU-minutes."]}}